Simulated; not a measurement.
{"formula": "ZnTe", "space_group": "F-43m", "property": "relaxed structure and ground state", "method": {"name": "optB86b-vdW", "program": "VASP 6.6.1", "in_general": "The crystal is relaxed with density functional theory in VASP, a plane-wave PAW code, using optB86b-vdW, a nonlocal van der Waals functional, with spin. DFT starts from a learned potential's guess (PET-MAD or PET-OMat) where that lies near the starting structure, and from the starting structure too where the guess goes far. A few collinear magnetic orders are tried wherever a moment survives, and the relaxation keeps the starting symmetry unless such an order lowers it. All this is at 0 K, for perfectly ordered crystals, without zero-point energy, spin–orbit coupling or a Hubbard U. VASP gives the energies, forces and stresses, and our own optimiser moves the atoms and the cell, with the stress corrected for the finite cutoff.", "caveats": ["Spin–orbit coupling, which is left out, may narrow this gap. In our tests on 257 tellurides, pooled over methods from PBE and r²SCAN to hybrids and G₀W₀, it took 0.2 eV off the gap in the median, and up to 0.6."]}, "values": {"volume_Å3_per_atom": 28.79, "density_g_per_cm3": 5.57, "formation_energy_eV_per_atom": -0.414, "band_gap_eV": 1.1, "least_direct_gap_eV": 1.1, "magnetic_order": "none"}, "structure": {"cell": {"a": 6.13}, "sites": [["Zn", "4a", 0, 0, 0], ["Te", "4c", 0.25, 0.25, 0.25]], "relaxed_in": "optB86b-vdW", "starting_structure": "a measured one from the Crystallography Open Database", "before_relaxation": {"space_group": "F-43m", "cell": {"a": 6.079}, "sites": [["Zn", "4a", 0, 0, 0], ["Te", "4c", 0.25, 0.25, 0.25]]}}, "measured": ["Measured at an unlisted temperature: a = 6.089 Å (Juza et al., Zeitschrift für anorganische und allgemeine Chemie 285, 61, 1956; COD 1540181). The relaxed volume is 2.0% larger.", "The calculation began from the structure of COD 1523214 (Baudour et al., Journal of Physics and Chemistry of Solids, 1989, doi:10.1016/0022-3697(89)90493-9)."], "notes_on_the_results": {"notes": ["Relaxed ZnTe: space group F-43m, 2 atoms in the primitive cell, 28.79 Å³ per atom, 5.57 g/cm³", "Neighbours: Zn has 4 Te at 2.65 Å [ZnTe₄ tetrahedron]. Te has 4 Zn at 2.65 Å.", "Formation energy: −0.414 eV per atom, from hcp Zn (space group P6_3/mmc) and trigonal Te (space group P3_121).", "Magnetism: no moments survive from a start with parallel spins.", "Band gap (optB86b-vdW): 1.10 eV, direct, at Γ. Spin–orbit coupling, which is left out, may narrow this gap. In our tests on 257 tellurides, pooled over methods from PBE and r²SCAN to hybrids and G₀W₀, it took 0.2 eV off the gap in the median, and up to 0.6."]}, "run_times": {"this_calculation": ["VASP, optB86b-vdW single point, 2 runs (2 atoms): 9 s (7×7×7 k-mesh) and 10 s (5×5×5 k-mesh, spin-polarised, light settings) on 16 vCPUs (AMD EPYC).", "The learned potential PET-OMat, finite-difference Hessian to precondition DFT's relaxation (2 atoms): 7 s on 4 vCPUs (AMD EPYC).", "VASP, optB86b-vdW relaxation (2 atoms, 5×5×5 k-mesh, 3 steps): 23 s on 16 vCPUs (AMD EPYC).", "VASP, optB86b-vdW single point with band energies (2 atoms, 6×6×6 k-mesh, bands at 53 k-points): 17 s on 16 vCPUs (AMD EPYC).", "Together these used 16 vCPU-minutes."]}}